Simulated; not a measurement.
{"formula": "Sc4AuGaC2", "space_group": "P-6m2", "property": "electric field gradients and quadrupole couplings", "method": {"name": "r²SCAN", "program": "dft", "known_error": "These runs use the DFT code's usual PAW data, as the ground state did."}, "notes": ["The gradients are for atoms at rest. Vzz is the tensor's principal value of largest size. A coupling is the size of eQVzz/h, for the isotope's tabulated quadrupole moment Q (Stone, IAEA, INDC(NDS)-0833, 2021). A site's number counts its element's sites in the structure's order.", "Spin–orbit coupling is left out, which can move the gradients at and beside Au. In our tests it moved some heavy elements' by next to nothing, and Bi's in Bi₂Se₃ by over half.", "The gradients are those of the magnetic state, whose order, uneven filling of the orbitals or slight distortion can give a site a gradient or an asymmetry that the structure's symmetry forbids. Where it makes a site's atoms differ, the largest is given. An NQR line leaves out the hyperfine field of that order, which would split it."], "caution": "Some of these results are doubtful; see the notes after them.", "values": {"sites": {"Sc1": {"Vzz_1e21_V_per_m2": 0.34, "asymmetry": 0.0, "isotope": "45Sc", "quadrupole_coupling_size_MHz": 1.81, "highest_NQR_line_MHz": 0.388}, "Sc2": {"Vzz_1e21_V_per_m2": 2.21, "asymmetry": 0.0, "isotope": "45Sc", "quadrupole_coupling_size_MHz": 11.8, "highest_NQR_line_MHz": 2.52}, "Au": {"Vzz_1e21_V_per_m2": 21.6, "asymmetry": 0.0, "Vzz_axis": "along c", "isotope": "197Au", "quadrupole_coupling_size_MHz": 285, "highest_NQR_line_MHz": 143}, "Ga": {"Vzz_1e21_V_per_m2": -19.6, "asymmetry": 0.0, "isotope": "69Ga", "quadrupole_coupling_size_MHz": 80.9, "highest_NQR_line_MHz": 40.5}, "C": {"Vzz_1e21_V_per_m2": 0.59, "asymmetry": 0.0}}}, "structure": {"cell": {"a": 3.364, "c": 13.802}, "sites": [["Sc", "2g", 0, 0, 0.3348], ["Sc", "2h", "1/3", "2/3", 0.158], ["Au", "1a", 0, 0, 0], ["Ga", "1d", "1/3", "2/3", 0.5], ["C", "2i", "2/3", "1/3", 0.241]], "relaxed_in": "r²SCAN", "starting_structure": "a calculated one from the Open Quantum Materials Database"}, "ground_state": {"method": "r²SCAN", "program": "dft", "energy_above_hull_meV_per_atom": 72, "magnetic_order": "ferromagnetic", "kind_of_order_is_decided_in_this_method": false}, "notes_on_the_results": {"notes": ["By Löwdin's projections in the DFT code, Au's d orbitals hold 9.71 electrons, and dxy + dx²−y² − (dxz + dyz)/2 − dz² is +0.04, with z along the axis of Vzz. These counts move charge from anions to cations, so they compare only between sites with like neighbours, and to about 0.03 electron. A positive imbalance makes Vzz more positive, but uneven p orbitals, which aren't counted, often outweigh it.", "The gradient at Au is less sure than the known error says. Those of linear gold(I) were 11 to 38% too small, and those of square-planar gold(III) up to 1.9 mm/s off, most of all where the measured one is near zero.", "At Sc1, Sc2, Ga and C, a coarser mesh of k-points may change the gradient by up to a quarter, or by 0.04 × 10²¹ V/m² where it is small.", "The remaining notes are on the crystal's structure and ground state.", "The magnetic order is undecided, since no order with opposed spins was tried. DFT often gives a metal weak moments that the real one lacks, so this one's may not be real."]}, "run_times": {"this_property": ["r²SCAN single point with electric field gradients (8 atoms, 3,456 k-points, spin-polarised): 6.1 min on 4 vCPUs (Intel Xeon).", "r²SCAN single point with electric field gradients on a coarser k-mesh as a check (8 atoms, 1,805 k-points, spin-polarised): 3.4 min on 4 vCPUs (Intel Xeon).", "r²SCAN single point (8 atoms, 900 k-points, spin-polarised): 1.8 min on 4 vCPUs (AMD EPYC).", "Together these used 45 vCPU-minutes."]}}